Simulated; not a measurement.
{"formula": "Nb3B3C", "space_group": "Cmcm", "property": "vacancy", "of": {"defect": "C vacancy", "charge": 0}, "method": {"name": "r²SCAN supercell, relaxed in a fixed cell", "program": "dft", "known_error": "In 25 pure metals the vacancy's energy was 0.3 eV from the measured one on average and up to 1.1 eV off; no alloy or metallic compound was checked, and of magnetic compounds only two oxides, whose O vacancies were 0.3 and 0.9 eV too high."}, "notes": ["It is in a supercell of 126 atoms that repeats every 9.4 Å.", "In the compound the chemical potential of C is at most its element's, and wherever it is lower, the vacancy costs less by as much."], "structure": {"cell": {"a": 3.265, "b": 28.697, "c": 3.131}, "sites": [["Nb", "4c", 0, 0.0468, 0.25], ["Nb", "4c", 0, 0.7126, 0.25], ["Nb", "4c", 0, 0.862, 0.25], ["B", "4c", 0, 0.421, 0.25], ["B", "4c", 0, 0.4845, 0.25], ["B", "4c", 0, 0.6124, 0.25], ["C", "4c", 0, 0.7877, 0.25]], "relaxed_in": "r²SCAN", "starting_structure": "a measured one from the Crystallography Open Database"}, "values": {"formation_energy_with_its_atom_put_in_its_element_eV": 1.17, "the_same_with_no_atom_moved_eV": 1.53, "element_as": "graphite (space group P6_3/mmc)", "change_of_net_moment_muB": 0.0}, "ground_state": {"method": "r²SCAN", "program": "dft", "energy_above_hull_meV_per_atom": 2, "magnetic_order": "none"}, "notes_on_the_results": {"notes": ["Relaxing moves the nearest atoms: 6 Nb by between 0.04 Å inwards and 0.09 Å outwards.", "A learned potential (PET-OMat) gave DFT its first guess, and found no other low minimum by pushing the atoms around this vacancy."]}, "run_times": {"this_property": ["Choice of a supercell: 1 s on 16 vCPUs (Intel Xeon).", "The learned potential PET-OMat, relaxations of a supercell with a vacancy (125 atoms, 1 defect position): 38 s on 16 vCPUs (Intel Xeon).", "r²SCAN relaxation in a fixed cell, 2 runs (15 k-points): 68 s (126 atoms, 5 steps) and 2.0 min (125 atoms, 7 steps) on 16 vCPUs (AMD EPYC).", "r²SCAN single point, 5 runs: from 36 s (14 atoms, 1,080 k-points) to 3.1 min (125 atoms, 120 k-points) on 16 vCPUs (AMD EPYC), summing to 7.8 min.", "r²SCAN single point (14 atoms, 135 k-points): 11 s on 4 vCPUs (AMD EPYC).", "Together these used 3.1 vCPU-hours.", "Its runs, timed or not, include those on the perfect crystal, but not any shared ones behind its element's energy."]}}